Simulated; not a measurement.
{"formula": "Hf2Pd3Zn2", "space_group": "C2/m", "property": "Bader charges", "method": {"name": "r²SCAN, with Bader's analysis of the density", "program": "our DFT code", "known_error": "In our tests on over 100 crystals, our DFT code's and VASP's mean charges of an element differed by 0.01 e in the median, and by about 0.3 e at most, in perchlorates, where our DFT code's match a calculation with all the electrons."}, "notes": ["Sites are numbered by element in the order of the structure's list, and are given only where an element's atoms differ by 0.05 e or more.", "A Bader charge is not an oxidation state: in a salt it's usually smaller, and in an alloy it also counts how the atoms share the space.", "Our own script averages the atoms' charges, and gives any maximum of the density on a bond between two like atoms of a non-metal or metalloid to those atoms.", "Electrons between the atoms, as in an electride, count as an atom's unless the density has a maximum there.", "The values leave out spin–orbit coupling."], "values": {"mean_charges_e": {"Hf": 1.74, "Pd": -1.12, "Zn": -0.05}, "charges_of_unlike_sites_e": {"Pd1": -1.03, "Pd2": -1.17}, "mean_basin_volumes_Å3": {"Hf": 13.8, "Pd": 20.0, "Zn": 14.9}}, "structure": {"cell": {"a": 7.97, "b": 4.656, "c": 7.429, "beta": 121.68}, "sites": [["Hf", "4i", 0.4237, 0, 0.1741], ["Pd", "2a", 0, 0, 0], ["Pd", "4i", 0.1928, 0, 0.7403], ["Zn", "4i", 0.2042, 0, 0.3995]], "relaxed_in": "r²SCAN", "starting_structure": "a calculated one from the Alexandria database"}, "ground_state": {"method": "r²SCAN", "program": "our DFT code", "energy_above_hull_meV_per_atom": 69, "magnetic_order": "none"}, "run_times": {"this_property": ["Our DFT code, r²SCAN single point with Bader charges (7 atoms, 768 k-points): 17 s on 16 vCPUs (AMD EPYC)."]}}